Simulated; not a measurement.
{"formula": "Ta5Si3", "space_group": "I4/mcm", "property": "relaxed structure and ground state", "method": {"name": "OFR2", "program": "VASP 6.6.1", "in_general": "The crystal is relaxed with density functional theory in VASP, a plane-wave PAW code, using OFR2, a meta-GGA functional that takes the density's Laplacian in place of the orbitals' kinetic energy, with spin. DFT starts from a learned potential's guess (PET-MAD or PET-OMat) where that lies near the starting structure, and from the starting structure too where the guess goes far. A few collinear magnetic orders are tried wherever a moment survives, and the relaxation keeps the starting symmetry unless such an order lowers it. All this is at 0 K, for perfectly ordered crystals, without zero-point energy, spin–orbit coupling, a Hubbard U or long-range dispersion forces. VASP gives the energies, forces and stresses, and our own optimiser moves the atoms and the cell, with the stress corrected for the finite cutoff. In our tests 14 of 17 magnets with up to four atoms gave a result, for 4 to 38 core-hours each, and most larger ones hadn't after three hours on 16 CPUs. Its stress missed its energy's slope by enough to move the volumes of elemental H, Mn and Fe by 4 to 5%, and its forces on Zr were noisy by up to 0.08 eV/Å. Two elements that it doesn't take here converged in it to energies that seem too low by over 0.1 eV per atom, and a compound could do the same.", "caveats": ["In our tests this functional took one or more elements, which it isn't run on, to energies that seem too low by over 0.1 eV per atom. A compound could do the same."]}, "structure": {"cell": {"a": 6.505, "c": 11.814}, "sites": [["Ta", "4c", 0, 0, 0], ["Ta", "16l", 0.1646, 0.6646, 0.1504], ["Si", "4a", 0, 0, 0.25], ["Si", "8h", 0.3699, 0.8699, 0]], "relaxed_in": "OFR2", "starting_structure": "a measured one from the Crystallography Open Database", "before_relaxation": {"space_group": "I4/mcm", "cell": {"a": 6.517, "c": 11.873}, "sites": [["Ta", "4c", 0, 0, 0], ["Ta", "16l", 0.166, 0.666, 0.15], ["Si", "4a", 0, 0, 0.25], ["Si", "8h", 0.375, 0.875, 0]]}}, "values": {"volume_Å3_per_atom": 15.62, "density_g_per_cm3": 13.14, "formation_energy_eV_per_atom": -0.604, "band_gap_eV": 0.0, "magnetic_order": "none"}, "measured": ["Measured at an unlisted temperature: a = 6.517 Å and c = 11.873 Å (Planseeberichte für Pulvermetallurgie 9, 54, 1961; COD 1528331). The relaxed volume is 0.9% smaller. In the measured cell, the relaxed fractional coordinates put every atom within 0.05 Å of its measured place. One Si atom's nearest Si in the measured crystal lies at 2.30 Å, and in the relaxed one those two lie 2.39 Å apart. Either the calculation or the measurement may be at fault, since published coordinates are often much less sure than the cell."], "notes_on_the_results": {"notes": ["Relaxed Ta₅Si₃: space group I4/mcm, 16 atoms in the primitive cell, 15.62 Å³ per atom, 13.14 g/cm³", "Neighbours: Ta1 has 6 Si (4 at 2.55 and 2 at 2.95 Å) and 8 Ta at 3.01 Å. Ta2 has 5 Si (1 at 2.59, 2 at 2.62 and 2 at 2.70 Å) and 10 Ta at 2.83 to 3.44 Å. Si1 has 10 Ta (8 at 2.70 and 2 at 2.95 Å). Si2 has 1 Si at 2.39 Å and 8 Ta (2 at 2.55, 2 at 2.59 and 4 at 2.62 Å).", "Formation energy: −0.604 eV per atom, from bcc Ta (space group Im-3m) and Si (space group Fd-3m).", "Magnetism: no moments. No lower state came from starting with parallel spins.", "Band gap (OFR2): none, so it is a metal. The density of states at the Fermi level, averaged over about 0.1 eV, is 0.35 per eV per atom."]}, "run_times": {"this_calculation": ["VASP, OFR2 single point, 2 runs (16 atoms, light settings): 4.0 min (5×5×5 k-mesh) and 4.7 min (16 k-points, spin-polarised) on 4 vCPUs (AMD EPYC).", "VASP, OFR2 single point, 2 runs (16 atoms): 3.5 min (200 k-points) and 8.5 min (5×5×5 k-mesh, spin-polarised, light settings) on 16 vCPUs (AMD EPYC).", "The learned potential PET-OMat, finite-difference Hessian to precondition DFT's relaxation, 2 runs (16 atoms): 7 to 10 s each on 4 vCPUs.", "VASP, OFR2 relaxation, 2 runs (16 atoms, 3 steps): 9.2 min (200 k-points) and 20 min (75 k-points) on 16 vCPUs (AMD EPYC).", "VASP, OFR2 single point with band energies (16 atoms, 200 k-points, bands at 61 k-points): 7.8 min on 16 vCPUs (AMD EPYC).", "Together these used 14 vCPU-hours."]}}